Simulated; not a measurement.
{"material": "amorphous SiO₂/largely crystalline HfO₂ with an oxide layer of 50% Ge and 50% La, at 3.6×10¹⁴ cations/cm²", "family": "thinner and thicker dipole layers between amorphous silica and largely crystalline hafnia", "design": {"dopant": "La", "codopant": "Ge", "share": 50, "cations": 4}, "added_cations_1e14_per_cm2": {"Ge": 1.81, "La": 1.81}, "method": "Learned potentials made this structure. NEP89 quenched the two films, and PET-MAD relaxed them, and then, with every mass set to 25 u, melted the middle of the stack at 5000 K, held it at 3200 K for 4.5 ps, cooled it to 1400 K in 9 ps and then to 100 K, and relaxed it. r²SCAN at 500 eV (PAW, Γ point, dipole correction) then relaxed it for up to 12 steps, towards 0.12 eV/Å. Atoms tagged 0 stayed where the potentials put them, and those tagged 2 moved as one body. The undoped stacks' and crystalline oxides' values were calculated beforehand in the DFT code, with the same PAW files. A threshold shift is the vacuum step of a blank, which is the same stack with a layer of HfO₂, less this stack's. The blank's layer has as many cations as this one. What HSE06 adds to the blank is taken from a blank with eight. No cell was tested for whether bonds still join the silica to the hafnia.", "check_against_measurements": "At this dose the method failed its check. With La, Al and Y, mean shifts from the blank were 0.165 V off, where predicting no shift gives 0.166, though the three came out in the measured order. From the stack with no layer, which wasn't the check's zero, they were 0.05 V off. The measured values were interpolated or scaled from other doses, and the other elements and quantities are unchecked at this one. No measured shift was compared for Ge. Measured with La alone, in other stacks: −55 mV for each 10¹⁴/cm² (Suarez-Segovia et al., IEEE Electron Device Letters), and −0.35 V from a cap of unknown dose (Sato et al., VLSI Symposium 2008).", "limits": "There is no silicon channel, gate metal or fixed charge, and the layer was put at the interface by hand. The potentials have no explicit long-range electrostatics. PET-MAD's energies favour large dipoles more than r²SCAN's do, so it probably exaggerates differences between layers. The slab's free faces can set its gap. The melt's height is fixed by an assumed volume for each oxide, which the added thickness mostly repeats.", "note": "This is one small glass. Its step scatters from glass to glass by 0.6 to 1.2 V, depending on the layer, so only the mean of many is a prediction. A state's shares are as the DFT code divides it among the atoms, and another division would give other shares.", "zero_of_the_shifts": "The blank only adds HfO₂ to HfO₂, which should shift nothing, yet its vacuum step lies 0.21 ± 0.05 V from that of the stack with no layer, for an unknown cause. So the zero of these shifts is unsure by about that much, and those from the blank were mostly more negative than the measured ones.", "threshold_shift_of_all_cells_V": {"mean": -0.225, "standard_error": 0.069, "cells": 127, "mean_from_the_stack_with_no_layer": -0.007}, "r2SCAN": {"vacuum_step_hafnia_less_silica_eV": -2.117, "slab_gap_eV": 3.651, "highest_filled_state_shares": {"Si": 0.01, "O": 0.95, "Hf": 0.03, "La": 0.01, "Ge": 0.0}, "lowest_empty_state_shares": {"Si": 0.0, "O": 0.39, "Hf": 0.61, "La": 0.0, "Ge": 0.0}, "threshold_shift_V": 0.796, "largest_force_left_eV_per_angstrom": 0.095, "dopants": {"Ge": {"effective_coordination_number": 4.18, "oxygen_bond_angstrom": 1.794, "share_of_its_oxygens_on_Si": 0.33, "share_of_its_oxygens_on_Hf": 0.56}, "La": {"effective_coordination_number": 4.57, "oxygen_bond_angstrom": 2.377, "share_of_its_oxygens_on_Si": 0.4, "share_of_its_oxygens_on_Hf": 0.6}}, "Si_O_Si_bridges": 43, "oxygens_on_one_Si": 10, "O_O_bonds": 0}, "structure_from_the_learned_potentials": {"cell_angstrom": [10.5, 10.5, 28.0], "elements": "Si Si O O O O Si Si O Si Si Si O O Si O O O O O Si Si Si O Si Si O O Si Si O Si O O O O O Si Si O O O O O O O O O O O Si O Si O O O Si O O O Si O O O O O O O O Si Si O O O O O Hf Hf Hf O O O Hf O O O O O Hf O Hf O Hf O O O O Hf O O Hf O Hf Hf Hf O O Hf Hf O Hf O O O O O Hf O O O O O Hf Hf Hf O Hf O Hf O O O O O O Hf O O O O O Hf O Hf O O O O La O Ge O La Ge O", "tags": "11101110100010000010101010011111000100001110011001001010010111100110010111211111121212222121212112221222111211222212111221212112221111222222112111111111111", "positions_angstrom": [[4.687, 1.956, 12.358], [7.947, 1.179, 9.111], [1.726, 5.781, 9.585], [2.651, 1.291, 7.196], [5.886, 0.825, 12.517], [9.814, 9.081, 10.861], [6.19, 9.789, 13.014], [8.625, 1.405, 6.087], [0.346, 0.817, 11.908], [2.862, 2.906, 7.127], [1.826, 6.92, 8.48], [10.411, 3.842, 6.037], [5.142, 8.714, 12.398], [6.499, 3.457, 7.36], [7.624, 4.631, 7.404], [4.256, 3.054, 6.205], [7.015, 5.874, 6.58], [8.949, 10.359, 5.664], [7.709, 9.606, 12.371], [7.37, 8.236, 5.539], [10.392, 0.097, 10.543], [3.783, 0.12, 7.234], [2.097, 5.642, 11.143], [3.461, 9.398, 6.203], [8.439, 8.46, 11.445], [7.291, 8.768, 8.745], [8.755, 1.414, 7.73], [7.171, 5.24, 13.835], [6.215, 4.673, 12.647], [6.895, 4.014, 9.932], [9.546, 3.4, 12.765], [3.946, 3.602, 10.022], [2.096, 7.242, 5.334], [6.136, 8.044, 7.855], [7.091, 1.838, 5.601], [4.356, 2.201, 10.757], [9.135, 4.276, 6.95], [0.604, 6.722, 5.821], [6.324, 7.329, 6.391], [3.176, 3.6, 8.585], [1.259, 3.957, 14.094], [2.417, 10.023, 14.931], [7.1, 2.422, 9.664], [7.843, 4.937, 8.968], [9.776, 2.42, 5.455], [7.511, 8.059, 10.172], [1.72, 8.316, 9.256], [1.421, 3.504, 6.62], [3.222, 7.095, 7.656], [7.26, 4.317, 11.46], [3.409, 7.758, 6.178], [8.639, 8.682, 7.786], [8.318, 6.385, 13.78], [4.869, 7.239, 5.669], [3.394, 1.441, 13.122], [10.0, 7.893, 5.556], [8.78, 8.806, 6.137], [1.08, 0.184, 9.446], [7.026, 10.352, 8.993], [5.331, 4.388, 9.727], [0.095, 4.524, 13.156], [5.378, 3.324, 12.986], [0.728, 5.401, 11.961], [5.224, 0.85, 7.009], [3.758, 9.966, 8.695], [2.879, 6.962, 11.658], [3.043, 4.327, 11.156], [0.204, 5.249, 5.2], [0.657, 6.54, 7.438], [2.418, 9.713, 9.68], [5.748, 2.313, 6.488], [9.078, 0.976, 10.225], [2.697, 9.83, 11.259], [6.432, 2.566, 19.133], [7.958, 2.507, 22.794], [9.014, 9.798, 18.183], [9.519, 6.175, 16.359], [5.032, 4.296, 18.547], [5.436, 7.437, 18.684], [8.971, 10.062, 15.374], [3.655, 0.257, 17.706], [2.708, 6.012, 22.788], [10.241, 8.002, 18.644], [10.4, 2.51, 22.737], [9.753, 5.627, 14.177], [7.96, 6.006, 22.789], [2.702, 9.511, 22.792], [10.354, 7.762, 20.78], [9.105, 7.759, 22.367], [8.216, 7.256, 15.138], [6.518, 9.507, 21.267], [0.92, 0.833, 17.06], [9.106, 0.756, 22.369], [0.424, 6.085, 19.002], [7.631, 4.253, 20.978], [0.512, 9.094, 13.569], [6.808, 0.746, 17.128], [3.852, 0.758, 22.367], [5.104, 0.757, 20.782], [7.633, 0.754, 20.981], [0.746, 2.791, 15.56], [5.105, 7.756, 20.78], [3.852, 7.76, 22.364], [3.854, 4.259, 22.369], [10.266, 0.736, 18.696], [6.069, 9.485, 19.182], [0.413, 4.547, 16.724], [1.269, 6.012, 21.261], [7.666, 9.306, 16.628], [6.455, 5.866, 19.187], [6.518, 6.006, 21.266], [7.632, 7.758, 20.979], [5.104, 4.257, 20.784], [10.356, 0.758, 20.781], [0.956, 9.539, 19.175], [10.401, 6.011, 22.734], [1.899, 0.074, 12.976], [8.557, 7.445, 17.659], [1.21, 2.465, 19.022], [2.382, 7.762, 20.973], [2.383, 0.761, 20.976], [4.08, 6.088, 18.242], [6.517, 2.504, 21.267], [7.667, 2.817, 17.156], [1.266, 9.511, 21.262], [9.124, 2.403, 18.579], [5.383, 0.838, 18.638], [10.396, 9.511, 22.737], [1.269, 2.51, 21.264], [2.707, 2.511, 22.793], [9.002, 2.59, 15.667], [6.27, 9.706, 14.629], [8.603, 4.736, 17.59], [0.36, 7.835, 16.618], [5.143, 9.507, 22.735], [9.105, 4.255, 22.365], [5.149, 2.507, 22.741], [5.151, 6.011, 22.74], [7.954, 9.507, 22.8], [2.383, 4.26, 20.978], [3.915, 2.542, 18.692], [10.283, 4.171, 18.6], [10.355, 4.256, 20.779], [0.458, 9.624, 15.389], [0.519, 1.144, 14.402], [5.966, 8.163, 16.926], [8.501, 7.137, 12.375], [5.303, 5.908, 12.192], [4.21, 9.002, 15.636], [5.998, 3.862, 16.912], [2.574, 1.724, 17.759], [2.548, 2.722, 16.358], [8.913, 1.381, 13.43], [4.252, 7.19, 12.713], [3.839, 7.219, 14.361]]}, "structure_after_r2SCAN": {"cell_angstrom": [10.5, 10.5, 28.0], "elements": "Si Si O O O O Si Si O Si Si Si O O Si O O O O O Si Si Si O Si Si O O Si Si O Si O O O O O Si Si O O O O O O O O O O O Si O Si O O O Si O O O Si O O O O O O O O Si Si O O O O O Hf Hf Hf O O O Hf O O O O O Hf O Hf O Hf O O O O Hf O O Hf O Hf Hf Hf O O Hf Hf O Hf O O O O O Hf O O O O O Hf Hf Hf O Hf O Hf O O O O O O Hf O O O O O Hf O Hf O O O O La O Ge O La Ge O", "tags": "11101110100010000010101010011111000100001110011001001010010111100110010111211111121212222121212112221222111211222212111221212112221111222222112111111111111", "positions_angstrom": [[4.775, 1.952, 12.231], [8.007, 1.143, 9.14], [1.806, 5.872, 9.675], [2.651, 1.291, 7.196], [5.916, 0.779, 12.17], [9.923, 8.967, 10.907], [6.309, 9.892, 12.899], [8.625, 1.405, 6.087], [0.434, 0.615, 12.054], [2.862, 2.906, 7.127], [1.826, 6.92, 8.48], [10.411, 3.842, 6.037], [5.199, 8.7, 12.719], [6.499, 3.457, 7.36], [7.624, 4.631, 7.404], [4.256, 3.054, 6.205], [7.015, 5.874, 6.58], [8.949, 10.359, 5.664], [7.805, 9.558, 12.304], [7.37, 8.236, 5.539], [10.448, 0.013, 10.635], [3.783, 0.12, 7.234], [2.152, 5.609, 11.226], [3.461, 9.398, 6.203], [8.526, 8.357, 11.452], [7.291, 8.768, 8.745], [8.755, 1.414, 7.73], [7.341, 5.166, 13.867], [6.37, 4.645, 12.657], [6.963, 3.994, 9.949], [9.714, 3.113, 12.942], [3.991, 3.619, 9.991], [2.096, 7.242, 5.334], [6.136, 8.044, 7.855], [7.091, 1.838, 5.601], [4.352, 2.188, 10.662], [9.135, 4.276, 6.95], [0.604, 6.722, 5.821], [6.324, 7.329, 6.391], [3.176, 3.6, 8.585], [1.53, 3.829, 14.035], [2.907, 9.803, 14.855], [7.194, 2.411, 9.689], [7.843, 4.937, 8.968], [9.776, 2.42, 5.455], [7.575, 8.022, 10.167], [1.692, 8.351, 9.19], [1.421, 3.504, 6.62], [3.222, 7.095, 7.656], [7.401, 4.337, 11.453], [3.409, 7.758, 6.178], [8.639, 8.682, 7.786], [8.558, 6.246, 13.878], [4.869, 7.239, 5.669], [3.51, 1.44, 13.063], [10.0, 7.893, 5.556], [8.78, 8.806, 6.137], [1.15, 0.207, 9.564], [7.026, 10.352, 8.993], [5.399, 4.374, 9.746], [0.246, 4.296, 13.177], [5.498, 3.288, 12.9], [0.761, 5.191, 11.934], [5.224, 0.85, 7.009], [3.758, 9.966, 8.695], [2.895, 6.856, 11.975], [3.144, 4.342, 11.158], [0.204, 5.249, 5.2], [0.657, 6.54, 7.438], [2.451, 9.69, 9.682], [5.748, 2.313, 6.488], [9.151, 0.867, 10.232], [2.82, 9.7, 11.253], [7.14, 2.584, 19.308], [8.743, 2.503, 22.938], [9.737, 9.726, 18.741], [10.046, 6.155, 16.426], [5.751, 4.298, 18.703], [6.028, 7.422, 18.831], [9.509, 9.926, 15.906], [4.379, 0.249, 17.791], [3.494, 6.008, 22.931], [11.042, 7.935, 18.793], [11.185, 2.506, 22.88], [9.986, 5.429, 14.196], [8.745, 6.002, 22.933], [3.487, 9.507, 22.935], [11.139, 7.758, 20.924], [9.89, 7.755, 22.51], [8.598, 7.028, 15.298], [7.303, 9.503, 21.41], [1.623, 0.752, 17.196], [9.891, 0.752, 22.512], [1.29, 6.053, 19.196], [8.416, 4.25, 21.121], [0.714, 9.039, 13.762], [7.521, 0.82, 17.387], [4.637, 0.754, 22.511], [5.889, 0.753, 20.926], [8.418, 0.75, 21.124], [1.309, 2.742, 15.608], [5.89, 7.752, 20.924], [4.637, 7.756, 22.508], [4.64, 4.255, 22.512], [11.032, 0.717, 18.864], [6.913, 9.492, 19.278], [1.052, 4.529, 16.778], [2.054, 6.008, 21.404], [8.31, 9.316, 17.314], [7.141, 5.919, 19.313], [7.303, 6.002, 21.409], [8.417, 7.754, 21.122], [5.889, 4.253, 20.927], [11.141, 0.754, 20.925], [1.764, 9.488, 19.301], [11.186, 6.007, 22.878], [2.15, -0.041, 12.989], [9.273, 7.437, 17.876], [1.995, 2.436, 19.136], [3.167, 7.758, 21.116], [3.168, 0.757, 21.119], [4.723, 6.032, 18.445], [7.302, 2.5, 21.411], [8.392, 2.84, 17.405], [2.051, 9.507, 21.405], [9.913, 2.4, 18.759], [6.06, 0.866, 18.79], [11.181, 9.507, 22.88], [2.054, 2.506, 21.407], [3.492, 2.507, 22.936], [9.641, 2.537, 15.89], [6.557, 10.156, 14.472], [9.341, 4.753, 17.82], [0.982, 7.711, 16.731], [5.928, 9.503, 22.878], [9.89, 4.251, 22.508], [5.934, 2.503, 22.884], [5.936, 6.007, 22.884], [8.739, 9.503, 22.943], [3.168, 4.256, 21.121], [4.635, 2.547, 18.724], [11.088, 4.184, 18.693], [11.14, 4.252, 20.922], [1.011, 9.514, 15.553], [0.971, 1.016, 14.579], [6.568, 8.231, 17.09], [8.631, 7.103, 12.498], [5.466, 5.909, 12.225], [4.874, 8.997, 15.555], [6.759, 3.921, 17.094], [3.275, 1.703, 17.796], [3.151, 2.67, 16.377], [9.246, 1.074, 13.811], [4.374, 7.071, 12.904], [4.217, 7.053, 14.599]]}, "run_times": ["melt and quench of 2 cells with the learned potential PET-MAD, 64 runs (155 atoms): 2,180 to 5,433 s each on 4 vCPUs (AMD EPYC, Intel Xeon).", "r²SCAN relaxation, 128 runs (155 atoms): 104 to 811 s each on 16 vCPUs (AMD EPYC, Intel Xeon).", "HSE06 single point, 4 runs (155 atoms): 494 to 588 s each on 16 vCPUs (AMD EPYC)."]}